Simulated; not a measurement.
{"step": "cyclo[CH2CH2CH2CHCHCH]* → chd* + H*", "abbreviations": {"chd": "1,3-cyclohexadiene, C6H8"}, "face": "Ti₅Si₃(0001)", "about": "Part of a network of reactions for the thermal atomic layer deposition of Ti5Si3 on itself. The slab was cut from the crystal at rev-vdW-DF2's lattice (a = 7.444, c = 5.105 Å), and is 7.7 Å thick, with its lowest 53% of atoms held and Si and Ti outermost. In rev-vdW-DF2 it had the lowest surface energy of 13 endings of 3 low-index faces that aren't polar, each in its smallest cell, at chemical potentials midway between those of the film's equilibria with its two neighbouring solids. It's a magnet in rev-vdW-DF2, with up to 0.3 μB on an atom, and the learned potentials that proposed its structures take no spin. In rev-vdW-DF2's tests of this slab with Cl, CO and an adatom, a finer k-mesh than the energies' moved an energy of adsorption by up to 0.005 eV (0.2%), and more held layers by 0.08 eV (3.8%), where the percentages are of those energies' mean size. The moments lie in the slab's held underside, and the calculated crystal has none. They vary by a few μB a cell with the method and the k-mesh, at little cost in energy. r²SCAN+rVV10 would make the clean slab a stronger magnet, and 10 meV an atom lower than without spin, but that state isn't used.", "method": "Plane-wave PAW DFT in our DFT code. rev-vdW-DF2 made the structures and vibrations, from starts that learned potentials proposed, and r²SCAN+rVV10, optB88-vdW and RPBE are single points on those structures. optB88-vdW is close kin to rev-vdW-DF2, so their agreement shows little, and RPBE has no dispersion, so it binds large fragments too weakly. A star marks what is adsorbed. Each fragment is alone in its cell on a clean face, where a film that grows is crowded and rough. Energies are electronic, with no zero-point energy unless they say so. The slab is Ti54Si36, with its lowest 48 atoms held, in a cell of 1.44 nm² by 25 Å, with a dipole correction. Its k-mesh is 2×2 shifted for structures and 3×3 shifted for energies, which are extrapolated from a Gaussian smearing of 0.2 eV. Each energy had a search for lower electronic states. rev-vdW-DF2's also tested for a magnet, and the other methods have spin only where it found one. Wavenumbers are with the slab held still, so by the reduced mass the stretch of a bond to one of its atoms is too low, by up to about half where that atom is much the lighter. Reactants and products are each at their lowest found, and apart, from runs that aren't among those timed here. Atoms count as bonded within 1.22 times the sum of their covalent radii plus 0.1 Å, and hollows of different stacking aren't told apart.", "search": "The learned potential PET-MAD began 18 scans and 40 guesses with the bonds half made, and refined the lowest, which it also tried at 24 other places. Another learned potential climbed from 32 copies of the lowest tops. DFT tried 3 of the lowest paths, and a lower one may exist. Moves between sites and conformers are taken to be faster than the step. One calculator jumped between all these structures, which is the likely cause of any warning on its trajectory's energy.", "known_errors": ["Against 15 barriers of small molecules on Ru, Rh, Ir and NiAl, derived from measurements (three are those of functionals that match molecular beams, one of them RPBE), the mean absolute error was 0.41 eV (46% of the mean size) in rev-vdW-DF2, 0.50 (55%) in r²SCAN+rVV10, 0.35 (39%) in optB88-vdW and 0.16 (18%) in RPBE. On average rev-vdW-DF2 put the 7 from the gas 0.56 eV (77%) too low, the 5 splittings on the surface 0.29 eV (31%) too low and the 3 recombinations 0.28 eV (22%) too high. In rev-vdW-DF2, 29 differences between them of over 0.2 eV (0.87 on average) were 58% off, and 86% had the right sign. So rev-vdW-DF2 missed our pass mark (0.2 eV and 25%, with differences under 50% off and 85% right in sign). RPBE met it. Trends between faces are barely tested. No measured case had a halogen, a precursor or a large ligand, or was on Mo or a silicide.", "A random 162 steps were searched again on PET-MAD alone, about three times as hard and from another seed. In rev-vdW-DF2 its top was over 0.1 eV lower (about 14% of a typical barrier) in 24, and that much higher in 11. Only 10 of the lower ones were converged saddles that lead to the products, and those were at most 0.5 eV lower.", "As a test of the program alone, VASP made r²SCAN+rVV10 single points on the same structures for 1099 steps of smaller fragments without spin. Its barriers differed from our DFT code's by a mean 0.004 eV (0.6% of their mean size), and by at most 0.03."], "outcome": "The top is a saddle that was converged on DFT's forces, with a negative curvature along its mode. DFT relaxations from its two sides gave the structures before and after it. Those could stop at 0.05 eV/Å, so either may be a shelf and no true minimum.", "top_above_the_reactants_eV": {"rev-vdW-DF2": 0.57, "r²SCAN+rVV10": 0.66, "optB88-vdW": 0.69, "RPBE": 0.89, "range": "0.32 eV, 46% of their mean size (0.12 eV without RPBE)"}, "reaction_energy_eV": {"rev-vdW-DF2": -1.15, "r²SCAN+rVV10": -1.15, "optB88-vdW": -1.06, "RPBE": -0.76, "range": "0.39 eV, 38% of their mean size (0.09 eV without RPBE)", "signs": "agree"}, "rates": {"about": "By transition-state theory, at kT/h over the highest in free energy of the top and the two sides, with no tunnelling, diffusion or count of equivalent paths. Where two fragments meet, a constant is per site, and is to be multiplied by both coverages. The adsorbate's atoms vibrate harmonically on a rigid slab, with imaginary modes and those under 50 cm⁻¹ raised to that, which understates the entropy of what is loosely bound.", "°C": [200, 300, 400], "forward": {"rev-vdW-DF2_zero_point_change_to_the_top_eV": -0.16, "rev-vdW-DF2_prefactor_over_the_top_at_300_°C_per_s": "1.8e+12", "log10_rate_constant_per_s": {"rev-vdW-DF2": [7.8, 8.6, 9.2], "r²SCAN+rVV10": [6.8, 7.8, 8.5], "optB88-vdW": [6.5, 7.6, 8.3], "RPBE": [4.4, 5.8, 6.8], "range": [3.4, 2.8, 2.4], "range_without_RPBE": [1.3, 1.0, 0.9]}}, "backward": {"rev-vdW-DF2_zero_point_change_to_the_top_eV": -0.05, "rev-vdW-DF2_prefactor_over_the_top_at_300_°C_per_s": "1.4e+13", "log10_rate_constant_per_s": {"rev-vdW-DF2": [-4.7, -1.5, 0.7], "r²SCAN+rVV10": [-5.7, -2.3, 0.0], "optB88-vdW": [-5.0, -1.8, 0.5], "RPBE": [-4.0, -0.9, 1.2], "range": [1.7, 1.4, 1.2], "range_without_RPBE": [1.0, 0.8, 0.7]}}}, "in_rev-vdW-DF2": {"apart": {"cyclo[CH2CH2CH2CHCHCH]*": "C to 1 Ti (×2); H to 1 Ti (×2); C to 3 Ti", "chd*": "C to 1 Ti (×3); C to 1 Si and 1 Ti; H to 1 Ti (×2); C to 3 Ti", "H*": "H to 3 Ti"}, "along_the_path": {"before": {"eV_against_the_top_on_the_structures_mesh": -0.36, "parting_C5–H6_Å": 1.15, "bonded": "C to 1 Ti (×4); H to 1 Ti (×3); C to 3 Ti"}, "top": {"eV_against_the_top_on_the_structures_mesh": 0.0, "parting_C5–H6_Å": 1.67, "bonded": "C to 1 Ti (×4); H to 1 Si and 1 Ti; H to 1 Ti (×2); C to 3 Ti"}, "after": {"eV_against_the_top_on_the_structures_mesh": -0.35, "parting_C5–H6_Å": 2.48, "bonded": "C to 1 Ti (×3); C to 1 Si and 1 Ti; H to 1 Si and 2 Ti; H to 1 Ti (×2); C to 3 Ti"}}, "at_the_top": {"bonds_to_the_slab_Å": {"C1–Ti(s)": [2.3], "C3–Ti(s)": [2.3], "C5–Ti(s)": [2.44], "H6–Si(s)": [1.83], "H6–Ti(s)": [1.86], "C11–Ti(s)": [2.62], "H12–Ti(s)": [2.07], "C14–Ti(s)": [2.42, 2.46, 2.5], "H15–Ti(s)": [2.11]}, "own_bonds_Å": {"C1–C3": 1.41, "C3–C5": 1.42, "C5–C8": 1.52, "C8–C11": 1.54, "C1–C14": 1.48, "C11–C14": 1.54}, "bader_charge_e": -1.12, "bader_charges_e": {"C1": -0.2, "C3": -0.14, "C5": -0.12, "C8": 0.05, "C11": 0.01, "C14": -0.46}, "work_function_eV": {"clean": 4.54, "with_it": 3.96}, "d_band_centre_of_the_bonded_atoms_when_clean_eV": 0.95, "moment_of_the_cell_μB": {"clean": 2.07, "with_it": 2.76}, "largest_move_of_a_slab_atom_Å": 0.33, "wavenumbers_cm-1": "826i 111 116 140 219 248 286 319 393 510 528 572 712 765 780 797 827 850 879 950 982 1018 1033 1064 1100 1153 1161 1206 1221 1291 1296 1334 1363 1403 1422 1453 1512 2591 2694 2908 2925 2946 3035 3073 3084", "structure_Å": "C1 0.00 0.00 2.00; H2 -1.04 0.19 2.27; C3 0.62 -1.21 2.35; H4 0.01 -2.10 2.59; C5 2.03 -1.26 2.31; H6 2.61 -1.56 0.78; H7 2.50 -2.21 2.58; C8 2.79 -0.03 2.80; H9 3.84 -0.08 2.46; H10 2.81 -0.08 3.90; C11 2.16 1.32 2.36; H12 2.95 1.92 1.83; H13 1.97 1.96 3.24; C14 0.85 1.14 1.58; H15 0.24 2.07 1.71; Ti(s) 1.03 -0.83 0.12; Si(s) 3.60 -0.42 -0.26; Ti(s) 2.47 1.86 -0.18; Ti(s) -0.50 1.94 -0.27"}}, "doubts": ["Some of these results are doubtful; see the notes after them."], "notes_on_the_results": {"doubts": ["cyclo[CH2CH2CH2CHCHCH]* has no spin in r²SCAN+rVV10, which would make the slab a stronger magnet. Its energy includes rev-vdW-DF2's change with spin less the clean slab's, of -0.04 eV.", "cyclo[CH2CH2CH2CHCHCH]* had the program's warning on its electronic state: unconfirmed state.", "chd* has no spin in r²SCAN+rVV10, which would make the slab a stronger magnet. Its energy includes rev-vdW-DF2's change with spin less the clean slab's, of -0.02 eV.", "chd* had the program's warning on its electronic state: unconfirmed state.", "H* has no spin in r²SCAN+rVV10, which would make the slab a stronger magnet. Its energy includes rev-vdW-DF2's change with spin less the clean slab's, of -0.03 eV.", "H* had the program's warning on its electronic state: changed order, unconfirmed state.", "The top has no spin in r²SCAN+rVV10, which would make the slab a stronger magnet. Its energy includes rev-vdW-DF2's change with spin less the clean slab's, of -0.02 eV.", "The top had the program's warning on its electronic state: unconfirmed state."]}, "run_times": ["a search for a fragment's poses with the learned potential PET-MAD (105 atoms): 751 s on 16 vCPUs (Intel Xeon).", "a search for a step's saddles with the learned potential PET-MAD (105 atoms): 1,116 s on 16 vCPUs (AMD EPYC).", "rev-vdW-DF2 search for a saddle and its ends in our DFT code, with the learned potential PET-MAD choosing the steps (105 atoms): 7,594 s on 16 vCPUs (Intel Xeon).", "rev-vdW-DF2 relaxation of a slab in our DFT code (90 atoms): 360 s on 16 vCPUs (AMD EPYC).", "rev-vdW-DF2 single point on a slab in our DFT code, with a search for lower electronic states, 4 runs (90 to 105 atoms): 38 to 9,352 s each on 16 vCPUs (AMD EPYC, Intel Xeon).", "r²SCAN+rVV10 single point on a slab in our DFT code, with a search for lower electronic states, 2 runs (90 to 105 atoms): 222 to 334 s each on 16 vCPUs (AMD EPYC, Intel Xeon).", "optB88-vdW single point on a slab in our DFT code, with a search for lower electronic states (90 atoms): 889 s on 16 vCPUs (AMD EPYC).", "RPBE single point on a slab in our DFT code, with a search for lower electronic states (90 atoms): 1,175 s on 16 vCPUs (AMD EPYC).", "searches for saddles and their ends with a learned potential, and not DFT (105 atoms): 28 s on one shared H100.", "rev-vdW-DF2 single point on a slab in our DFT code, with a search for lower electronic states (105 atoms): 716 s on 32 vCPUs (AMD EPYC).", "optB88-vdW single point on a slab in our DFT code, with a search for lower electronic states (105 atoms): 539 s on 32 vCPUs (AMD EPYC).", "RPBE single point on a slab in our DFT code, with a search for lower electronic states (105 atoms): 509 s on 32 vCPUs (AMD EPYC).", "rev-vdW-DF2 force constants of an adsorbate by finite differences in our DFT code, 3 runs (105 atoms): 865 to 1,906 s each on 16 vCPUs (AMD EPYC, Intel Xeon)."]}